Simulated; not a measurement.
{"property": "hyperfine couplings of a paramagnetic defect, as ESR and ENDOR would see them", "host": "4H-SiC", "formula": "SiC", "defect": "As on a site of Si next to B on a site of C", "symbol": "As_Si–B_C", "charge": 1, "spin_S": "1/2", "lies_on": "the quasi-cubic site of C and the quasi-cubic site of Si", "method": "Every coupling is calculated by DFT, and not measured, in the plane-wave PAW program VASP 6.6.1 (a patched build), with the tensors as in Szász, Hornos, Marsman and Gali (Phys. Rev. B 88, 075202). Each is under its method's name: the screened hybrid HSE06; DD-PBE0, an unscreened hybrid with a share of 1/ε∞ = 0.151 of exact exchange (with ε∞ from r²SCAN in our DFT code); the meta-GGA r²SCAN; or the GGA PBEsol. With less exact exchange a trapped carrier tends to spread further. The cell has 160 sites, on r²SCAN's lattice from our DFT code, with the Γ point alone, a cutoff of 400 eV and the PAW files As_GW, B, C and Si_GW. The starting structure and the spin came from an earlier search over sites, shapes and spins, in r²SCAN and HSE06 in our DFT code. HSE06 relaxed it at that spin, aiming at forces under 0.05 eV/Å. Each method was then made self-consistent at that one structure and spin, from HSE06's orbitals. To show the one k-point's error, which is probably smaller in the hybrids, PBEsol was also run on a 2×2×2 Monkhorst–Pack mesh. The contact term includes VASP's perturbative term for the core's polarisation at B and C, which VASP finds with a GGA's potential in every method. It leaves out the frozen core's polarisation at As and Si. The calculation is scalar-relativistic, with no spin–orbit coupling, and so has no g shift and no orbital term. It has no vibrations either. Nuclear spins, moments and abundances are from EasySpin's table, after Stone (IAEA INDC(NDS)-0658 and 0650).", "lab_check": "For nuclei other than transition-metal guests' own, the method passed its check against 73 measured couplings of 45 centres: HSE06's median error in a coupling's size was 7%, with 65 within 30%. DD-PBE0's was 7%, r²SCAN's 10% and PBEsol's 19%. HSE06's median error in 16 measured quadrupole couplings' sizes was 8%, and 58 of 71 centres had the point group of their source's model. Signs weren't checked, and many of the measured values were read from abstracts or from others' tables. Another 8 measured centres have no finished calculation.", "known_error": "In tests in HSE06 on a few centres, the largest coupling of the atom with the most spin changed by up to 7% in a cell twice as large (5 centres, in SiC, AlN, Si₃N₄ and HfO₂), by up to 3% with a higher cutoff and finer grids (9 centres), and by under 1% when relaxed further (10). In the first two of those tests, weaker couplings changed by up to 11% and 6%. All of those were at the Γ point. For five more centres in smaller cells of InGaZnO₄, In₂O₃ and ZnO, three of them at a mean-value point, the higher cutoff and finer grids changed none by over 4%. In narrower gaps the spin reaches further, and the errors are larger: for Se⁺ in Si, in PBEsol, 512 sites on a mesh changed the nearest Si's coupling by about 20%, and a weaker one by over a factor of two. Each PAW file was tested on a few small radicals or free ions, against all-electron X2C in PySCF in the same functional, with the coupling's operator by our own code. Each isotope below has VASP's error in a for the worst test with s-like spin, and for the worst with pure p or d spin, whose a comes from polarisation alone, where there was such a test. Those errors are percentages of the all-electron HSE06 value, and a positive one lies on the side away from zero. With p or d spin, much of r²SCAN's and PBEsol's difference from HSE06 in a is this error in the core's treatment, so b and the atoms' spins compare the functionals more fairly. The field gradients weren't tested in that way. Quadrupole couplings of B, Zn, Ga, Ge and In may be somewhat off. Searching 61 defects again, with three times the random moves, found a lower state at 7 of their 183 stable charges (4%).", "definitions": "Couplings are for H = S·A·I, with the state's whole spin S, and include the sign of the isotope's magnetic moment. The isotropic part a is the contact term. The axial part b is half of the dipolar principal value of largest size, so an axial tensor has a + 2b along its axis and a − b across it. At g = 2, 28.0 MHz splits a line by 1 mT. Vzz is the electric field gradient's principal value of largest size, and η is |Vxx − Vyy|/|Vzz|. In the methods other than HSE06, b and Vzz are from the principal values whose axes lie nearest to HSE06's. An atom's spin is the net spin, in electrons, of all the space that is nearer to it than to any other atom, so a vacancy's is shared among its neighbours. The parts by angular momentum are those within its PAW sphere, which misses much of a diffuse orbital and can take in some of a neighbour's. Places are in Å from the defect's middle. They and the axes are in the Cartesian frame of the primitive cell below. A small v is a vacancy.", "notes": ["In HSE06 12% of the net spin lies on the half of the cell's atoms that are furthest from the defect and from its main spins, so its couplings probably depend on the cell's size."], "structure_in_HSE06": {"in_words": "One As lies on a 4-fold site of Si, with 3 C at 1.93 Å and 1 B at 1.94 Å. One B lies on a 4-fold site of C, with 3 Si at 1.93 to 2.00 Å and 1 As at 1.94 Å. Those two atoms are 1.94 Å apart.", "atoms_as_element_x_y_z_spin": ["As 0.01 0.01 -0.97 0.00", "B -0.01 -0.01 0.97 0.29", "C -1.57 0.92 -1.60 0.02", "C 0.01 -1.81 -1.60 0.02", "C 1.59 0.92 -1.60 0.00", "Si -1.60 -0.91 1.62 0.00", "Si 1.64 -0.88 1.63 0.05", "Si 0.05 1.87 1.64 0.07"]}, "spin_on_all_atoms_by_element": {"HSE06": {"As": 0.0, "B": 0.29, "C": 0.55, "Si": 0.16}, "DD-PBE0": {"As": 0.0, "B": 0.26, "C": 0.58, "Si": 0.16}, "r²SCAN": {"As": 0.0, "B": 0.25, "C": 0.63, "Si": 0.13}, "PBEsol": {"As": 0.0, "B": 0.19, "C": 0.65, "Si": 0.16}, "PBEsol on the mesh": {"As": 0.0, "B": 0.2, "C": 0.63, "Si": 0.17}}, "isotopes": {"¹¹B": {"I": "3/2", "γ/2π_MHz/T": 13.663, "Q_barn": 0.04059, "natural_abundance_percent": 80.1, "tests_on_radicals": {"with s-like spin": {"all_electron_a_in_HSE06_MHz": 375, "VASP's_error_percent": {"HSE06": 1, "r²SCAN": 2, "PBEsol": 4}}, "with pure p spin": {"all_electron_a_in_HSE06_MHz": -22.0, "VASP's_error_percent": {"HSE06": 99, "r²SCAN": -81, "PBEsol": 5}}, "VASP's_error_in_b_in_HSE06_percent": 2}}, "⁷⁵As": {"I": "3/2", "γ/2π_MHz/T": 7.315, "Q_barn": 0.314, "natural_abundance_percent": 100.0, "tests_on_radicals": {"with s-like spin": {"all_electron_a_in_HSE06_MHz": 1127, "VASP's_error_percent": {"HSE06": 2, "r²SCAN": -3, "PBEsol": 3}}, "with pure p spin": {"all_electron_a_in_HSE06_MHz": -25.0, "VASP's_error_percent": {"HSE06": 43, "r²SCAN": 218, "PBEsol": -30}}, "VASP's_error_in_b_in_HSE06_percent": 1}}, "¹³C": {"I": "1/2", "γ/2π_MHz/T": 10.708, "natural_abundance_percent": 1.07, "tests_on_radicals": {"with s-like spin": {"all_electron_a_in_HSE06_MHz": 288, "VASP's_error_percent": {"HSE06": 1, "r²SCAN": 9, "PBEsol": 5}}, "with pure p spin": {"all_electron_a_in_HSE06_MHz": 83.2, "VASP's_error_percent": {"HSE06": 5, "r²SCAN": 40, "PBEsol": 19}}, "VASP's_error_in_b_in_HSE06_percent": 3}}, "²⁹Si": {"I": "1/2", "γ/2π_MHz/T": -8.465, "natural_abundance_percent": 4.6832, "tests_on_radicals": {"with s-like spin": {"all_electron_a_in_HSE06_MHz": -416, "VASP's_error_percent": {"HSE06": 1, "r²SCAN": -5, "PBEsol": 2}}, "with pure p spin": {"all_electron_a_in_HSE06_MHz": -145, "VASP's_error_percent": {"HSE06": 3, "r²SCAN": -15, "PBEsol": 8}}, "VASP's_error_in_b_in_HSE06_percent": -1}}}, "about_the_shells": "No symmetry was imposed on the runs. The approximate point group has those of the crystal's operations that keep the nearby atoms within 0.07 Å (0.2 Å in a flexible network, if its bonds match), and the main spins and their couplings within 15%, in HSE06 or on a mesh if one was run. Spins and tensors are averaged over it, since the supercell and its k-point often have less symmetry than the defect. Where they split like nuclei by more than that, the group found is too low. A shell is the nuclei of one element that lie about as far from the defect's middle and whose principal values match within about 5% of the largest, by symmetry or by chance. Its values are their mean, and its place, neighbours and axis are those of one of them. Only the defect's own atoms, those with the most spin and the most strongly coupled are given, and none that lies nearly as close to the defect's image in the next cell. The values are for one frozen structure, whose spin can be gathered on fewer atoms than ESR finds. A real centre that hops or tunnels between like distortions shows their average, and one on another of the host's sites may differ.", "approximate_point_group": "C1", "shells": [{"nucleus": "¹¹B", "count": 1, "role": "the defect's own and the one with the most spin in HSE06", "place_Å": "-0.01 -0.01 0.97", "neighbours": "3 Si at 1.93 to 2.00 Å and 1 As at 1.94 Å", "spin_on_each_atom": {"HSE06": 0.291, "DD-PBE0": 0.26, "r²SCAN": 0.246, "PBEsol": 0.192, "PBEsol on the mesh": 0.199}, "spin_in_its_sphere_in_HSE06": {"s": 0.009, "p": 0.171}, "isotropic_a_MHz": {"HSE06": 9.72, "DD-PBE0": 8.71, "r²SCAN": 27.5, "PBEsol": 7.11, "PBEsol on the mesh": 7.79}, "core's_part_of_a_in_HSE06_MHz": -28.2, "axial_b_MHz": {"HSE06": 21.4, "DD-PBE0": 19.1, "r²SCAN": 18.4, "PBEsol": 13.7, "PBEsol on the mesh": 13.1}, "principal_values_in_HSE06_MHz": [52.5, -11.9, -11.5], "axis_of_b_in_HSE06": "-0.42 0.91 0.01", "quadrupole_coupling_eQVzz/h_MHz": {"HSE06": -1.6, "DD-PBE0": -1.48, "r²SCAN": -1.42, "PBEsol": -1.22, "PBEsol on the mesh": -1.17}, "η_in_HSE06": 0.51}, {"nucleus": "⁷⁵As", "count": 1, "role": "the defect's own", "place_Å": "0.01 0.01 -0.97", "from_the_nearest_atom_with_the_most_spin_Å": 1.94, "neighbours": "3 C at 1.93 Å and 1 B at 1.94 Å", "spin_on_each_atom": {"HSE06": -0.001, "DD-PBE0": 0.0, "r²SCAN": -0.002, "PBEsol": 0.002, "PBEsol on the mesh": 0.002}, "spin_in_its_sphere_in_HSE06": {"s": -0.002, "p": -0.008, "d": 0.006}, "isotropic_a_MHz": {"HSE06": -46.7, "DD-PBE0": -39.9, "r²SCAN": -36.9, "PBEsol": -28.4, "PBEsol on the mesh": -28.8}, "axial_b_MHz": {"HSE06": -1.47, "DD-PBE0": -1.29, "r²SCAN": -1.71, "PBEsol": -1.04, "PBEsol on the mesh": -1.11}, "principal_values_in_HSE06_MHz": [-49.7, -46.4, -44.0], "quadrupole_coupling_eQVzz/h_MHz": {"HSE06": -104, "DD-PBE0": -104, "r²SCAN": -105, "PBEsol": -103, "PBEsol on the mesh": -106}, "η_in_HSE06": 0.07}, {"nucleus": "¹³C", "count": 2, "place_Å": "1.55 -2.65 0.95", "from_the_nearest_atom_with_the_most_spin_Å": 3.07, "neighbours": "4 Si at 1.89 to 1.91 Å", "spin_on_each_atom": {"HSE06": 0.101, "DD-PBE0": 0.095, "r²SCAN": 0.091, "PBEsol": 0.078, "PBEsol on the mesh": 0.067}, "spin_in_its_sphere_in_HSE06": {"s": 0.004, "p": 0.061}, "isotropic_a_MHz": {"HSE06": 13.9, "DD-PBE0": 11.4, "r²SCAN": 19.3, "PBEsol": 7.67, "PBEsol on the mesh": 9.14}, "core's_part_of_a_in_HSE06_MHz": -12.7, "axial_b_MHz": {"HSE06": 11.2, "DD-PBE0": 10.5, "r²SCAN": 10.2, "PBEsol": 8.37, "PBEsol on the mesh": 6.73}, "principal_values_in_HSE06_MHz": [36.4, 2.81, 2.68], "axis_of_b_in_HSE06": "-0.43 0.90 0.02"}, {"nucleus": "²⁹Si", "count": 1, "place_Å": "0.05 1.87 1.64", "from_the_nearest_atom_with_the_most_spin_Å": 2.0, "neighbours": "3 C at 1.87 to 1.90 Å and 1 B at 2.00 Å", "spin_on_each_atom": {"HSE06": 0.071, "DD-PBE0": 0.063, "r²SCAN": 0.054, "PBEsol": 0.047, "PBEsol on the mesh": 0.05}, "spin_in_its_sphere_in_HSE06": {"s": 0.001, "p": 0.041, "d": 0.013}, "isotropic_a_MHz": {"HSE06": -0.99, "DD-PBE0": -1.6, "PBEsol": -7.51, "PBEsol on the mesh": -9.31}, "axial_b_MHz": {"HSE06": -16.0, "DD-PBE0": -13.9, "r²SCAN": -12.3, "PBEsol": -9.78, "PBEsol on the mesh": -9.85}, "principal_values_in_HSE06_MHz": [-33.0, 15.8, 14.2], "axis_of_b_in_HSE06": "-0.09 0.96 0.28"}, {"nucleus": "²⁹Si", "count": 1, "place_Å": "1.64 -0.88 1.63", "from_the_nearest_atom_with_the_most_spin_Å": 1.98, "neighbours": "3 C at 1.87 to 1.91 Å and 1 B at 1.98 Å", "spin_on_each_atom": {"HSE06": 0.054, "DD-PBE0": 0.048, "r²SCAN": 0.041, "PBEsol": 0.037, "PBEsol on the mesh": 0.038}, "spin_in_its_sphere_in_HSE06": {"p": 0.031, "d": 0.012}, "isotropic_a_MHz": {"HSE06": 4.49, "DD-PBE0": 3.33, "r²SCAN": 2.86, "PBEsol": -2.68, "PBEsol on the mesh": -4.25}, "axial_b_MHz": {"HSE06": -12.5, "DD-PBE0": -10.9, "r²SCAN": -9.57, "PBEsol": -7.67, "PBEsol on the mesh": -7.59}, "principal_values_in_HSE06_MHz": [-20.5, 17.9, 16.1], "axis_of_b_in_HSE06": "0.77 -0.58 0.27"}, {"nucleus": "²⁹Si", "count": 1, "place_Å": "-1.60 -0.91 1.62", "from_the_nearest_atom_with_the_most_spin_Å": 1.93, "neighbours": "3 C at 1.88 to 1.89 Å and 1 B at 1.93 Å", "spin_on_each_atom": {"HSE06": 0.001, "DD-PBE0": 0.002, "r²SCAN": 0.0, "PBEsol": 0.004, "PBEsol on the mesh": 0.006}, "spin_in_its_sphere_in_HSE06": {"s": -0.002, "p": -0.005, "d": 0.005}, "isotropic_a_MHz": {"HSE06": 18.7, "DD-PBE0": 16.2, "r²SCAN": 17.6, "PBEsol": 10.7, "PBEsol on the mesh": 10.5}, "axial_b_MHz": {"HSE06": 0.33, "DD-PBE0": 0.32, "r²SCAN": 0.47, "PBEsol": 0.32, "PBEsol on the mesh": -0.36}, "principal_values_in_HSE06_MHz": [19.4, 18.5, 18.3], "axis_of_b_in_HSE06": "0.83 0.31 -0.46"}, {"nucleus": "²⁹Si", "count": 1, "caution": "Some of these results are doubtful; see the notes after them.", "place_Å": "-1.52 4.47 1.59", "from_the_nearest_atom_with_the_most_spin_Å": 4.77, "neighbours": "4 C at 1.88 to 1.91 Å", "spin_on_each_atom": {"HSE06": 0.013, "DD-PBE0": 0.012, "r²SCAN": 0.011, "PBEsol": 0.012, "PBEsol on the mesh": 0.013}, "spin_in_its_sphere_in_HSE06": {"s": -0.001, "p": 0.008, "d": 0.006}, "isotropic_a_MHz": {"HSE06": 11.6, "DD-PBE0": 9.93, "r²SCAN": 7.98, "PBEsol": 4.93, "PBEsol on the mesh": -1.83}, "axial_b_MHz": {"HSE06": -3.58, "DD-PBE0": -3.36, "r²SCAN": -3.02, "PBEsol": -2.65, "PBEsol on the mesh": -2.04}, "principal_values_in_HSE06_MHz": [15.4, 14.8, 4.39], "axis_of_b_in_HSE06": "-0.26 0.96 0.13", "notes_on_the_results": {"caution": ["Between the one k-point and the mesh, PBEsol differs by over a third in this shell's largest hyperfine coupling, so every method is rough there."]}}, {"nucleus": "²⁹Si", "count": 1, "caution": "Some of these results are doubtful; see the notes after them.", "place_Å": "3.11 -3.54 1.59", "from_the_nearest_atom_with_the_most_spin_Å": 4.75, "neighbours": "4 C at 1.88 to 1.90 Å", "spin_on_each_atom": {"HSE06": 0.011, "DD-PBE0": 0.011, "r²SCAN": 0.01, "PBEsol": 0.011, "PBEsol on the mesh": 0.012}, "spin_in_its_sphere_in_HSE06": {"s": -0.001, "p": 0.007, "d": 0.006}, "isotropic_a_MHz": {"HSE06": 11.0, "DD-PBE0": 9.46, "r²SCAN": 7.72, "PBEsol": 4.76, "PBEsol on the mesh": -1.7}, "axial_b_MHz": {"HSE06": -3.28, "DD-PBE0": -3.07, "r²SCAN": -2.76, "PBEsol": -2.42, "PBEsol on the mesh": -1.82}, "principal_values_in_HSE06_MHz": [14.6, 14.0, 4.46], "axis_of_b_in_HSE06": "-0.67 0.72 -0.15", "notes_on_the_results": {"caution": ["Between the one k-point and the mesh, PBEsol differs by over a third in this shell's largest hyperfine coupling, so every method is rough there."]}}], "agreement_between_methods": {"about": "Each is against HSE06. The overlap is 1 − Σ|s − s′|/Σ(|s| + |s′|) over all atoms, and is 1 where their spins are the same. The counts and the mean are over the shells above that have a principal value of 5 MHz or more in HSE06, and the mean is of the changes' sizes, in the principal value whose axis lies nearest to that of HSE06's largest.", "DD-PBE0": {"overlap_of_the_atoms'_spins": 0.94, "shells_with_the_same_sign_of_a": "8 of 8", "same_strongest_shell": true, "mean_change_in_the_largest_principal_value_percent": 12}, "r²SCAN": {"overlap_of_the_atoms'_spins": 0.9, "shells_with_the_same_sign_of_a": "8 of 8", "same_strongest_shell": true, "mean_change_in_the_largest_principal_value_percent": 18}, "PBEsol": {"overlap_of_the_atoms'_spins": 0.8, "shells_with_the_same_sign_of_a": "7 of 8", "same_strongest_shell": true, "mean_change_in_the_largest_principal_value_percent": 35}}, "host_crystal": {"space_group": "P6_3mc", "primitive_cell_Å": ["3.0779 0.0000 0.0000", "-1.5390 2.6655 0.0000", "0.0000 0.0000 10.0772"], "supercell_matrix": [[0, 4, 0], [2, -1, -1], [-5, -2, 0]], "nearest_image_Å": 12.3}, "run_times": ["a rough start in PBEsol or PBEsol+U, an HSE06 relaxation, and the couplings in HSE06 and then in the three other methods, and in PBEsol on a mesh, in VASP (160 atoms): 3,055 s on 16 vCPUs (AMD EPYC)."]}